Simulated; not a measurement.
{"title": "A matched pair for the selective deposition of Mo: MoCl₅, with imidazole as the inhibitor, on TiN(100) and on SiO₂", "precursor": "MoCl₅ [molybdenum pentachloride]", "inhibitor": "imidazole", "series": ["Selective deposition: MoCl₅ [molybdenum pentachloride], after each inhibitor, on two surfaces. The first is bare TiN(100), and the second is amorphous SiO₂ with 4.1 OH per nm²"], "method": "Plane-wave PAW DFT, on periodic slabs. Learned potentials quenched any glass and proposed the poses and paths, and r²SCAN+rVV10 refined the lowest, so it gives the structures, bond lengths and charges. The other functionals' energies are single points on those structures, with hybrids only where the slab has a gap. A lower pose or path may exist, and only a few sorts of first reaction were searched. On a layer those were up to three sorts at what is left of the surface, and one attack on the inhibitor.", "known_errors": "Such calculations failed our test of whether they predict a measured selectivity. A kinetic rule, which we fixed beforehand, turned their energies into a call of growth on one surface, on the other, or with no selectivity. It was right for 22 of 50 published cases (44%), where always saying “no selectivity” is right for 25. Of the 25 selective cases it got 6 and had 3 backwards, and it called 9 of the other 25 selective. Where all the functionals agreed it was right for 19 of 38. On 24 further cases it got 11, as does that same guess. This tests the slabs, the energies and that rule together, and says nothing of any one energy's accuracy. The simpler comparisons of rates that are given here weren't tested themselves, and neither they nor the methods' agreement should be read as a forecast of whether or where a film grows. Each surface is one small, ideal patch, which is taken to stay as it is. A rate is that of the most reactive site that was found, however scarce, so a face with few such sites can seem as reactive as one with many. Steps, grain boundaries, dirt, later reactions, the precursor's decomposition in the gas and the growth of nuclei are left out, so a ratio of first steps' rates isn't a film's selectivity. This method's transition states missed our check against measurements: r²SCAN+rVV10 put 18 of 19, mostly of small molecules on silicon and metals, lower against the gas than experiments do, and was off by 0.38 eV on average (76% of their mean size, or 3.7 decades in a rate at 250 °C), and rev-vdW-DF2 by 0.30 eV (59%). A second check judged r²SCAN+rVV10's mean errors by pass marks that we fixed beforehand. Its measurements are mostly of small molecules, and its desorptions mostly of weakly bound ones, near 200 K. The 55 free-energy barriers to desorption from metals were 22% off, mostly too high, which passes, but is no better than guessing one value for all (rev-vdW-DF2 was 30% off, mostly too low, and misses). Without Au and Ag r²SCAN+rVV10's error is 32%, which would miss. The 31 on bare oxides and graphite were 18% off, which passes (rev-vdW-DF2 was 29% off, and misses). The 20 prefactors of desorption were 1.5 decades off, mostly too high, which only just passes, but is no better than guessing one value for all. The 16 free-energy barriers to a first reaction on metals were 26% off, mostly too low, which misses (rev-vdW-DF2 was 26% off, mostly too low, and misses). The 14 free-energy barriers to a layer's decomposition on metals were 51% off, mostly too high, which misses, and is no better than guessing one value for all (rev-vdW-DF2 was 50% off, and misses). The worst was four times too high, in a perfect layer that left its fragments no free site, and 3 more layers gave no value. The 10 chances that a precursor reacts at a collision were 4.2 decades off, too high in 8, which misses, and is no better than guessing one value for all (rev-vdW-DF2 was 4.0 decades off, too high in 8, and misses). About half of those references are our estimates from the dose that saturates a face, whereas the calculation is for its best site. The 12 chances that H₂ or CH₄ reacts at a collision with a metal were 1.6 decades off, too high in 12, which passes (rev-vdW-DF2 was 1.0 decades off, too high in 10, and passes). The 43 full layers' densities were 27% off, which misses. On metals the outcome was right for 42 of 43 molecules that react on heating, and 18 of 27 that leave whole, which misses. Another 5 of its slowest cases hadn't ended. No rate was checked for a precursor of Mo, Ru or Hf, on a native oxide, or for any precursor on a layer. The SiO₂ slab isn't in its lowest form. The values here count from the slab as it was prepared, unless they say otherwise.", "definitions": "Energies are electronic ones, in eV, with no zero-point term. A binding energy, a top and a reaction energy count from the surface and the molecule apart, and are negative where they lie lower. A reaction's top is its highest saddle, or what stands in for one, and its products may lie higher still. Its barrier is that top above the whole molecule's bound state, as it's given. No barrier was searched between that state and the gas or a path's start, so the desorption barrier is taken as the binding's size. A reaction's values are those of the site where its path was followed, and its product may lie lower at another. A table of the fastest reaction's rates takes each method's own fastest at each temperature. But on a layer each reaction's way in from the gas was followed too, and gives the top where it's the harder step. A star marks what is bound to the surface, and ·H a molecule or ligand that has taken up a hydrogen.", "rates": {"about": "Rates are by transition-state theory, from each named method's energies on r²SCAN+rVV10's structures, with a value for each temperature. The spread is the range of the methods' logarithms. rev-vdW-DF2 and optB88-vdW are close kin, so their agreement shows little. Gases are ideal, with their translation, rigid rotation, symmetry number and spin. Calculated vibrations are r²SCAN+rVV10's harmonic ones, of the whole molecule and of the surface's light atoms that it engages. A small imaginary one counts as real, and any under 50 cm⁻¹ is raised to that. Vibrations from the clean face are r²SCAN+rVV10's harmonic ones for the same sort of state without the inhibitor, so they leave out any entropy that crowding takes. Estimated vibrations come from a rule of ours, which turns a gas's rigid motions into soft vibrations and is fitted to calculated ones, so their prefactors are only typical ones. On 919 calculated states, most of them outside that fit, it misses the free energy's thermal part by 12% on average (about 13-fold in a rate at 280 °C), and by far more with bulky ligands, so it's shifted to match a like calculated state where there is one. Every site is taken to cover 0.2 nm², to match the calculated one, to ignore its neighbours and to trap each molecule that strikes it while it's empty. Desorption follows from that by detailed balance. “At once” marks a constant over kT/h, about 10¹³ s⁻¹, where this theory fails and no spread is given. A reaction's rate is how fast an unreacted site is converted for good, if that were its only reaction. A product can fall back until its by-product leaves, or until a further step uses it up, which is assumed to take a second. Only the time that a site spends unreacted is counted, so a rate can exceed that step's. An H atom that splits off an arriving molecule on a metal is assumed not to return. The rate includes the wait for a molecule, so it can't exceed the collisions, and methods that all reach that limit may still differ on the barrier. Tunnelling, other conformers and a weakly bound molecule's free gliding are left out, so the spread isn't the whole error. These are single steps on an ideal face, and not rates of growth.", "celsius": [250, 400, 550], "pressures_Pa": {"precursor": 10, "inhibitor": 100}}, "surfaces": {"TiN(100)": {"is": "bare TiN(100)", "work_function_eV": {"r²SCAN+rVV10": 2.79}}, "SiO₂": {"is": "amorphous SiO₂ with 4.1 OH per nm²", "note": "This is one patch of 1.5 nm² of one glass, whose sites differ from each other and from other patches'. It has strained small rings, and hollows about 5 Å deep.", "slab's_band_edges_from_the_vacuum_eV": {"r²SCAN+rVV10": {"highest_filled": -8.15, "lowest_empty": -1.93}, "HSE06-D3(BJ)": {"highest_filled": -9.09, "lowest_empty": -1.75}}}}, "precursor_on_the_clean_surfaces": {"TiN(100)": {"cell": "1.16 nm², 104 atoms before the gas, 3×3 k-points and 510 eV", "whole_molecule": {"held_by": "4 bonds between its Cl and the face's Ti and 1 bond between its Mo and the face's N", "shortest_distances_Å": {"its Cl to the face's Ti": 2.42, "its Mo to the face's N": 2.23}, "its_most_stretched_bond": "Mo–Cl, by 10%", "bader_charge_of_the_bound_molecule_e": -1.43, "binding_energy_eV": {"r²SCAN+rVV10": -6.57, "rev-vdW-DF2": -5.69, "optB88-vdW": -5.89, "spread": "0.88 eV (13%)"}, "vibrations": "calculated", "desorption": {"log10_prefactor_per_second_at_400_C": 18.9, "log10_rate_constant_per_second": {"r²SCAN+rVV10": [-43.1, -29.3, -20.5], "rev-vdW-DF2": [-34.6, -22.7, -15.1], "optB88-vdW": [-36.6, -24.2, -16.4], "spread": [8.5, 6.6, 5.4]}}}, "fastest_reaction_by_r²SCAN+rVV10_at_400_C": {"equation": "MoCl₅ → MoCl₄* + Cl*", "doubts": ["Some of these results are doubtful; see the notes after them."], "sort": "scission of its Mo–Cl bond", "lengths_at_its_top_Å": {"Mo–Cl, parting": 3.46}, "bader_charge_of_the_gas's_atoms_at_its_end_e": -1.78, "barrier_eV": {"r²SCAN+rVV10": 0.94, "rev-vdW-DF2": 0.86, "optB88-vdW": 0.83, "spread": "0.11 eV (12%)"}, "top_eV": {"r²SCAN+rVV10": -5.63, "rev-vdW-DF2": -4.83, "optB88-vdW": -5.07, "spread": "0.80 eV (14%)"}, "reaction_energy_eV": {"r²SCAN+rVV10": -6.79, "rev-vdW-DF2": -5.97, "optB88-vdW": -6.19, "spread": "0.82 eV (12%)"}, "vibrations": "calculated", "log10_prefactor_per_second_at_400_C": 12.8, "notes_on_the_results": {"doubts": ["By r²SCAN+rVV10 at 400 °C its product mostly falls back, so its rate rests on the assumed further step, and would be higher if that is quicker."]}}, "log10_rate_of_the_fastest_reaction_per_site_per_second": {"r²SCAN+rVV10": [2.2, 1.7, 1.4], "rev-vdW-DF2": [2.2, 1.8], "optB88-vdW": [2.9, 1.9]}}, "SiO₂": {"cell": "1.45 nm², 101 atoms before the gas, 1×1 k-points and 540 eV", "whole_molecule": {"held_by": "1 bond between its Mo and the face's O and 1 hydrogen bond between its Cl and the face's H", "shortest_distances_Å": {"its Mo to the face's O": 2.28, "its Cl to the face's H": 2.11}, "bader_charge_of_the_bound_molecule_e": -0.04, "binding_energy_eV": {"r²SCAN+rVV10": -1.08, "rev-vdW-DF2": -0.9, "optB88-vdW": -1.18, "HSE06-D3(BJ)": -1.15, "spread": "0.28 eV (26%)"}, "vibrations": "calculated", "desorption": {"log10_prefactor_per_second_at_400_C": 17.6, "log10_rate_constant_per_second": {"r²SCAN+rVV10": [8.3, 10.4, 11.7], "rev-vdW-DF2": [10.0, 11.7, 12.8], "optB88-vdW": [7.4, 9.7, 11.1], "HSE06-D3(BJ)": [7.6, 9.9, 11.3], "spread": [2.6, 2.0, 1.7]}}}, "fastest_reaction_by_r²SCAN+rVV10_at_400_C": {"equation": "O–H* + MoCl₅ → O–MoCl₄* + HCl", "doubts": ["Some of these results are doubtful; see the notes after them."], "sort": "exchange of its Cl with the face's O–H", "lengths_at_its_top_Å": {"O–H, parting": 1.83, "H–Cl, forming": 1.31, "Mo–O, forming": 1.96}, "barrier_eV": {"r²SCAN+rVV10": 0.66, "rev-vdW-DF2": 0.6, "optB88-vdW": 0.56, "HSE06-D3(BJ)": 0.64, "spread": "0.10 eV (15%)"}, "top_eV": {"r²SCAN+rVV10": -0.41, "rev-vdW-DF2": -0.31, "optB88-vdW": -0.62, "HSE06-D3(BJ)": -0.51, "spread": "0.31 eV (76%)"}, "reaction_energy_with_the_by_product_in_the_gas_eV": {"r²SCAN+rVV10": -0.2, "rev-vdW-DF2": -0.15, "optB88-vdW": -0.4, "HSE06-D3(BJ)": -0.35, "spread": "0.25 eV (125%)"}, "the_same_with_the_product_settled_to_a_lower_form_which_the_rates_do_not_use_eV": {"r²SCAN+rVV10": -0.67, "rev-vdW-DF2": -0.5, "optB88-vdW": -0.65, "HSE06-D3(BJ)": -0.72, "spread": "0.22 eV (33%)"}, "desorption_barrier_of_the_by_product_eV": {"r²SCAN+rVV10": 0.34, "rev-vdW-DF2": 0.31, "optB88-vdW": 0.4, "HSE06-D3(BJ)": 0.37, "spread": "0.09 eV (26%)"}, "vibrations": "calculated", "log10_prefactor_per_second_at_400_C": 13.3, "notes_on_the_results": {"doubts": ["Another proposed path, which might be lower, came to nothing in DFT."]}}, "log10_rate_of_the_fastest_reaction_per_site_per_second": {"r²SCAN+rVV10": [3.1, 1.8], "rev-vdW-DF2": [2.2, 1.6, 1.2], "optB88-vdW": [4.1, 3.7, 3.1], "HSE06-D3(BJ)": [3.8, 3.0]}, "other_reactions": [{"equation": "MoCl₅ → MoCl₄* + Cl*", "no_result": "DFT followed it, but its top, its product or its rate was unsound, so its values are left out. As calculated it wasn't clearly faster than those that are given, though it might be."}]}}, "inhibitor_on_the_clean_surfaces": {"TiN(100)": {"cell": "1.16 nm², 104 atoms before the gas, 3×3 k-points and 510 eV", "doubts": ["Some of these results are doubtful; see the notes after them."], "whole_molecule": {"held_by": "1 bond between its N and the face's Ti", "shortest_distances_Å": {"its N to the face's Ti": 2.24}, "bader_charge_of_the_bound_molecule_e": -0.01, "binding_energy_eV": {"r²SCAN+rVV10": -1.14, "rev-vdW-DF2": -1.03, "optB88-vdW": -1.11, "spread": "0.11 eV (10%)"}, "vibrations": "calculated", "desorption": {"log10_prefactor_per_second_at_400_C": 16.4, "log10_rate_constant_per_second": {"r²SCAN+rVV10": [6.9, 9.0, 10.4], "rev-vdW-DF2": [7.9, 9.8, 11.0], "optB88-vdW": [7.1, 9.2, 10.5], "spread": [1.0, 0.8, 0.6]}}}, "fastest_reaction_by_r²SCAN+rVV10_at_400_C": {"equation": "imidazole → N₂C₃H₃* + H*, by N–H scission, with the H going to the face's N", "doubts": ["Some of these results are doubtful; see the notes after them."], "sort": "scission of its N–H bond at the face's N", "lengths_at_its_top_Å": {"N–H, parting": 1.31, "H–N, forming": 1.29}, "bader_charge_of_the_gas's_atoms_at_its_end_e": -0.36, "barrier_eV": {"r²SCAN+rVV10": 0.87, "rev-vdW-DF2": 0.93, "optB88-vdW": 0.94, "spread": "0.07 eV (8%)"}, "top_eV": {"r²SCAN+rVV10": -0.27, "rev-vdW-DF2": -0.1, "optB88-vdW": -0.17, "spread": "0.17 eV (63%)"}, "reaction_energy_eV": {"r²SCAN+rVV10": -0.79, "rev-vdW-DF2": -0.55, "optB88-vdW": -0.66, "spread": "0.24 eV (30%)"}, "vibrations": "calculated and estimated", "log10_prefactor_per_second_at_400_C": 12.7, "notes_on_the_results": {"doubts": ["By r²SCAN+rVV10 at 400 °C its H could return within a second, so its rate holds only if that H is carried off."]}}, "other_reactions": [{"equation": "imidazole → C₃H₃N₂* + H*, by C–H scission, on the face's metal atoms", "r²SCAN+rVV10": {"reaction_energy_eV": -0.96}}, {"equation": "imidazole → C₃H₃N₂* + H*, by C–H scission, with the H going to the face's N", "r²SCAN+rVV10": {"top_eV": 0.0, "reaction_energy_eV": -0.42}, "notes_on_the_results": {"doubts": ["At 400 °C its product mostly falls back."]}}], "notes_on_the_results": {"doubts": ["The program warned of the electronic state or energy of the bound molecule (density in vacuum)."]}}, "SiO₂": {"cell": "1.45 nm², 101 atoms before the gas, 1×1 k-points and 540 eV", "whole_molecule": {"held_by": "1 hydrogen bond between its N and the face's H", "shortest_distances_Å": {"its N to the face's H": 1.6}, "bader_charge_of_the_bound_molecule_e": 0.09, "binding_energy_eV": {"r²SCAN+rVV10": -1.29, "rev-vdW-DF2": -1.28, "optB88-vdW": -1.43, "HSE06-D3(BJ)": -1.36, "ωB97M-V": -1.26, "spread": "0.17 eV (13%)"}, "vibrations": "calculated", "desorption": {"log10_prefactor_per_second_at_400_C": 16.8, "log10_rate_constant_per_second": {"r²SCAN+rVV10": [5.3, 7.9, 9.5], "rev-vdW-DF2": [5.5, 8.0, 9.6], "optB88-vdW": [4.0, 6.8, 8.6], "HSE06-D3(BJ)": [4.7, 7.4, 9.1], "ωB97M-V": [5.6, 8.1, 9.7], "spread": [1.6, 1.3, 1.1]}}}, "fastest_reaction_by_r²SCAN+rVV10_at_400_C": {"equation": "OH* + imidazole → N₂C₃H₃* + H₂O", "sort": "condensation of its N–H with the face's O–H group", "lengths_at_its_top_Å": {"N–H, parting": 1.48, "O–H, parting": 1.03, "Si–N, forming": 1.99, "H–O, forming": 1.09}, "barrier_eV": {"r²SCAN+rVV10": 2.09, "rev-vdW-DF2": 2.06, "optB88-vdW": 2.14, "HSE06-D3(BJ)": 2.21, "ωB97M-V": 2.17, "spread": "0.15 eV (7%)"}, "top_eV": {"r²SCAN+rVV10": 0.8, "rev-vdW-DF2": 0.78, "optB88-vdW": 0.7, "HSE06-D3(BJ)": 0.85, "ωB97M-V": 0.91, "spread": "0.21 eV (26%)"}, "reaction_energy_with_the_by_product_in_the_gas_eV": {"r²SCAN+rVV10": 0.79, "rev-vdW-DF2": 0.75, "optB88-vdW": 0.68, "HSE06-D3(BJ)": 0.74, "ωB97M-V": 0.73, "spread": "0.11 eV (14%)"}, "the_same_with_the_product_settled_to_a_lower_form_which_the_rates_do_not_use_eV": {"r²SCAN+rVV10": 0.54, "rev-vdW-DF2": 0.51, "optB88-vdW": 0.44, "HSE06-D3(BJ)": 0.52, "ωB97M-V": 0.49, "spread": "0.10 eV (19%)"}, "desorption_barrier_of_the_by_product_eV": {"r²SCAN+rVV10": 0.36, "rev-vdW-DF2": 0.23, "optB88-vdW": 0.29, "HSE06-D3(BJ)": 0.22, "ωB97M-V": 0.32, "spread": "0.14 eV (39%)"}, "vibrations": "calculated", "log10_prefactor_per_second_at_400_C": 11.4}, "other_reactions": [{"equation": "imidazole → N₂C₃H₃* + H*, by N–H scission, opening one of the face's Si–O bonds", "r²SCAN+rVV10": {"reaction_energy_eV": -0.16}, "notes_on_the_results": {"doubts": ["At 400 °C its product mostly falls back."]}}]}}, "inhibitor_layers": {"TiN(100)": {"form": "a layer of C₃H₃N₂ from imidazole, held by N–Ti bonds (imidazole → C₃H₃N₂* + ½ H₂)", "molecules_in_the_cell": 7, "molecules_per_nm2": 3.9, "height_Å": 3.8, "bonds_to_the_face": {"N–Ti": {"for_each_molecule": 1.3, "mean_Å": 2.26}, "C–Ti": {"for_each_molecule": 0.3, "mean_Å": 2.59}}, "share_of_the_face_hidden_from_above": 0.88, "widest_opening_from_above_Å": 1.6, "widest_opening_with_one_missing_Å": 4.9, "energy_of_adding_the_first_eV": {"r²SCAN+rVV10": -1.32, "rev-vdW-DF2": -1.05, "optB88-vdW": -1.2, "spread": "0.27 eV (20%)"}}, "SiO₂": {"form": "a layer of whole imidazole molecules (imidazole → imidazole*)", "molecules_in_the_cell": 7, "molecules_per_nm2": 4.8, "height_Å": 4.0, "hydrogen_bonds": {"the face's O–H to its N": {"for_each_molecule": 0.4, "mean_Å": 1.62}, "its N–H to the face's O": {"for_each_molecule": 0.7, "mean_Å": 1.8}}, "share_of_the_face_hidden_from_above": 0.88, "widest_opening_from_above_Å": 2.0, "widest_opening_with_one_missing_Å": 4.2, "face's_protons_left_in_the_cell": {"O–H": 5}, "energy_of_adding_the_first_eV": {"r²SCAN+rVV10": -1.29, "rev-vdW-DF2": -1.28, "optB88-vdW": -1.43, "HSE06-D3(BJ)": -1.36, "ωB97M-V": -1.26, "spread": "0.17 eV (13%)"}, "notes_on_the_results": {"doubts": ["By r²SCAN+rVV10 this form wouldn't be taken up in 100 s at 100 Pa and then stay for a second, between 100 and 300 °C, so the layer may not form."]}}}, "precursor_on_a_full_layer": {"TiN(100)": {"cell": "1.78 nm², with 216 atoms in the slab and its layer, 2×2 k-points and a cutoff of 510 eV", "not_searched": ["No further reaction was searched, since in the learned potential the precursor reacts freely with the face itself."], "whole_molecule": "No adsorbed state in which it stays whole is given.", "fastest_reaction_by_r²SCAN+rVV10_at_400_C": {"equation": "MoCl₅ → its products* (Mo–Cl parted)", "doubts": ["Some of these results are doubtful; see the notes after them."], "sort": "the reaction of a pose as DFT relaxed it", "reaction_energy_eV": {"r²SCAN+rVV10": -2.34, "rev-vdW-DF2": -1.98, "optB88-vdW": -2.23, "spread": "0.36 eV (15%)"}, "vibrations": "estimated", "notes_on_the_results": {"doubts": ["No barrier was found on the path to its product. By r²SCAN+rVV10 at 400 °C its product mostly falls back, so its rate rests on the assumed further step, and would be higher if that is quicker.", "That nothing hinders its way from the gas is the learned potential's finding alone."]}}, "log10_rate_of_the_fastest_reaction_per_site_per_second": {"r²SCAN+rVV10": [4.1, 1.8, -1.2], "rev-vdW-DF2": [3.0, -0.9, -3.5], "optB88-vdW": [4.1, 1.0, -1.9], "spread": [1.1, 2.7]}, "notes_on_the_results": {"doubts": ["No sound bound state of the whole precursor was found, but a pose reacted as DFT relaxed it."]}}, "SiO₂": "It wasn't calculated, since this layer isn't shown to stay at any of these temperatures, by any of the methods."}, "precursor_on_a_layer_with_one_molecule_missing": {"TiN(100)": {"cell": "1.78 nm², with 208 atoms in the slab and its layer, 2×2 k-points and a cutoff of 510 eV", "doubts": ["Some of these results are doubtful; see the notes after them."], "not_searched": ["No further reaction was searched, since in the learned potential the precursor reacts freely with the face itself.", "The products of scission of its Mo–Cl bond didn't keep their bonds as DFT relaxed them."], "whole_molecule": {"held_by": "bonding of its Cl to the face's Ti and bonding of its Mo to the face's N", "shortest_distances_Å": {"its Cl to the face's Ti": 2.38}, "height_of_its_Mo_above_the_undisturbed_layer's_highest_heavy_atom_Å": -2.1, "bader_charge_of_the_bound_molecule_e": -1.18, "binding_energy_eV": {"r²SCAN+rVV10": -4.78, "rev-vdW-DF2": -4.08, "optB88-vdW": -4.33, "spread": "0.70 eV (15%)"}, "vibrations": "estimated", "desorption": {"log10_prefactor_per_second_at_400_C": 19.3, "log10_rate_constant_per_second": {"r²SCAN+rVV10": [-26.0, -15.9, -9.5], "rev-vdW-DF2": [-19.2, -10.6, -5.2], "optB88-vdW": [-21.6, -12.5, -6.7], "spread": [6.8, 5.3, 4.3]}}}, "fastest_reaction_by_r²SCAN+rVV10_at_400_C": {"equation": "MoCl₅ → its products* (Mo–Cl parted)", "doubts": ["Some of these results are doubtful; see the notes after them."], "sort": "the reaction of a pose as DFT relaxed it", "reaction_energy_eV": {"r²SCAN+rVV10": -3.45, "rev-vdW-DF2": -2.79, "optB88-vdW": -3.14, "spread": "0.66 eV (19%)"}, "vibrations": "estimated", "notes_on_the_results": {"doubts": ["No barrier was found on the path to its product. By r²SCAN+rVV10 at 400 °C its product mostly falls back, so its rate rests on the assumed further step, and would be higher if that is quicker.", "That nothing hinders its way from the gas is the learned potential's finding alone."]}}, "log10_rate_of_the_fastest_reaction_per_site_per_second": {"r²SCAN+rVV10": [-12.8, -10.0, -8.2], "rev-vdW-DF2": [-12.4, -9.7, -7.9], "optB88-vdW": [-11.4, -8.9, -7.3], "spread": [1.4, 1.1, 0.9]}, "notes_on_the_results": {"doubts": ["The search moved inhibitors by up to 1.5 Å across the face, and the energies include that. No barrier to those moves was calculated, so the layer may block more than this shows."]}}, "SiO₂": "It wasn't calculated, since this layer isn't shown to stay at any of these temperatures, by any of the methods."}, "comparison": {"about": "These are calculated steps on ideal slabs, and no forecast of whether or where a film grows, even where the methods agree. A rule that we built on such steps called 22 of 50 published cases of selective deposition rightly (44%), where always saying “no selectivity” gets 25. What follows comes from the same states as the rates above. The precursor's uptake is how often an empty site gains it for at least a second. Where the bound molecule stays that long, every collision is assumed to count, less any that a calculated saddle before that state turns back. Otherwise it's the collisions times the chance of its likeliest reaction that leaves its central atom there. It has a range where a product can fall back or carry that atom off, or where the whole molecule, if it ignored its neighbours, would fill most sites but leaves within a second, as the further step that uses that state up takes a second or no time. Where r²SCAN+rVV10 has a by-product leave within that second, its calculated exit is the further step, and gives no range. By our own criterion the inhibitor stays where a lone molecule takes the layer's form within 100 s at 100 Pa, and then can't return to the gas within a second. A form that loses an H to a metal, or an acidic one to a bare metallic nitride's N or a metal's adsorbed O (whose hop to the metal is assumed), stays instead unless it's over 0.2 eV uphill in free energy, with that H adsorbed or gone as H₂ at 0.1 Pa, and always where we lack the H's energy. The layer is then taken to be complete, unless heat removes one of its molecules, or takes one over the top of a scission on a metal (other than a β hydrogen's), within a second, which may only thin it, and the precursor then has no rate. Nor has it where a form that wouldn't last crosses such a top, or loses one of two fragments other than H, sooner than it returns to the gas. Otherwise, where no form stays the surface is taken to be clean, though a few molecules may still break there, and where only another form does, whose layer wasn't calculated, the precursor has no rate. A layer is full by our own cut-off on what a further molecule gains, and a missing molecule's site is as it was before the inhibitor came. Further bonds, cross-links and reactions of a molecule's leftover ligands are left out, and only a few sorts of loss were searched. A form that has given off a by-product is assumed not to return, though on a hydroxylated oxide it might, by taking a neighbouring OH's proton.", "the_inhibitor's_fate": {"TiN(100)": {"note": "These leave out its decomposition, which has no calculated rate.", "r²SCAN+rVV10": ["stays unless it decomposes", "stays unless it decomposes", "stays unless it decomposes"], "rev-vdW-DF2": ["stays unless it decomposes", "stays unless it decomposes", "stays but may not fill its layer"], "optB88-vdW": ["stays unless it decomposes", "stays unless it decomposes", "stays unless it decomposes"]}, "SiO₂": {"r²SCAN+rVV10": ["reacts too slowly to stay", "reacts too slowly to stay", "reacts too slowly to stay"], "rev-vdW-DF2": ["reacts too slowly to stay", "reacts too slowly to stay", "reacts too slowly to stay"], "optB88-vdW": ["reacts too slowly to stay", "reacts too slowly to stay", "reacts too slowly to stay"], "HSE06-D3(BJ)": ["reacts too slowly to stay", "reacts too slowly to stay", "reacts too slowly to stay"], "ωB97M-V": ["reacts too slowly to stay", "reacts too slowly to stay", "reacts too slowly to stay"]}}, "log10_of_the_precursor's_uptake_on_TiN(100)_over_that_on_SiO₂": {"without the inhibitor": {"r²SCAN+rVV10": [1.0, 1.8, 2.2], "rev-vdW-DF2": [2.0, 2.5], "optB88-vdW": [0.0, 0.4, 1.0]}}, "at_400_C": {"the inhibitor": "By r²SCAN+rVV10, on TiN(100) the inhibitor stays unless it decomposes, and on SiO₂ it reacts too slowly to stay. On TiN(100) the layer's form lasts only if the H that it loses is carried off. On TiN(100) no rate is given for the layer's loss by heat or H₂.", "without the inhibitor": "By r²SCAN+rVV10, on TiN(100) the precursor binds by 6.6 eV and stays, and is assumed to be taken up at every collision, which is an upper limit, as any barrier on its way in is left out. On SiO₂ the precursor is taken up by reacting (O–H* + MoCl₅ → O–MoCl₄* + HCl), at about 10^2 s⁻¹. On SiO₂ that reaction may have an easier way than the one that is given, so the rate may be too low. Its calculated uptake is at least tenfold faster on TiN(100) by r²SCAN+rVV10 and rev-vdW-DF2, but within tenfold on the two by optB88-vdW. It's over 1 s⁻¹ on both by all 3 methods."}}, "run_times": {"about": "Measured hours of all the calculations that this pair draws on, most of which other records share. A card is a GPU.", "programs": ["dft", "dft", "PET-MAD-S 1.6.0", "simple-dftd3 1.7"], "r²SCAN+rVV10": {"core_hours": 1176.32}, "rev-vdW-DF2": {"core_hours": 109.99}, "optB88-vdW": {"core_hours": 99.0}, "HSE06-D3(BJ)": {"core_hours": 35.0, "card_hours": 0.06}, "ωB97M-V": {"core_hours": 74.48, "card_hours": 0.02}, "searches, and other runs": {"core_hours": 388.33, "card_hours": 0.25}}}